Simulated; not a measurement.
{"formula": "Zn2SeS", "space_group": "P3m1", "property": "point defect", "of": {"defect": "Al on Zn's site", "site": ["Zn", "1b", "1/3", "2/3", 0.4775]}, "method": {"name": "HSE06 supercell at one k-point, with the atoms held where r²SCAN left them after a search in PBEsol, and corrected for its size", "program": "VASP 6.6.1, with our DFT code for the band gap and the permittivities, and pydefect 0.10.1 for the correction", "known_error": "Twenty donors' levels were 0.13 eV from measured ones on average, but the eight deeper than 0.1 eV were 0.3 off and the worst 1.2."}, "notes": ["Charges from +1 to −1 were calculated, in a supercell of 48 atoms whose images lie 10.1 Å apart. There, at one mean-value k-point, away from Γ, VASP relaxed eleven defect structures with PBEsol, and then, with r²SCAN, the best at each charge that the defect held. A relaxation stops, often at its first step in the second functional, once it is predicted to gain under 4 meV more in the first or 8 meV in the second, and that gain is counted. One that runs out of steps may have up to 50 meV left. The size correction (after Kumagai and Oba) uses a static permittivity of 8.7 to 9.2 by axis. Of two sites it is on the one that is lowest at a charge of +1, by 0.09 eV in PBEsol. Its other charges were started only there, and on another site its levels may differ.", "Only the nearest neighbours are listed, so longer bonds may be left out.", "The remaining notes are on the crystal's structure and ground state.", "The gap in r²SCAN is typically 20 to 30% too narrow, by our tests."], "caution": "Some of these results are doubtful; see the notes after them.", "values": {"host_band_gap_eV": 2.66, "stable_charges": [1, 0], "transition_levels": [{"charges": "+1/0", "above_valence_band_eV": 2.63, "below_conduction_band_eV": 0.03, "kind": "shallow donor"}]}, "structure": {"cell": {"a": 3.903, "c": 6.411}, "sites": [["Zn", "1a", 0, 0, 0], ["Zn", "1b", "1/3", "2/3", 0.4775], ["Se", "1a", 0, 0, 0.6166], ["S", "1b", "1/3", "2/3", 0.1136]], "relaxed_in": "r²SCAN", "starting_structure": "a calculated one from the Open Quantum Materials Database"}, "ground_state": {"method": "r²SCAN", "program": "our DFT code", "energy_above_hull_meV_per_atom": 16, "magnetic_order": "none"}, "notes_on_the_results": {"notes": ["VASP then ran HSE06 on two of the defect's structures and on the perfect cell, with the atoms held. Those are the states that were stable in r²SCAN or might become so, and the hybrid hasn't tested any other charge. The valence-band top is the perfect cell's highest level, moved by r²SCAN's step from its k-point to the true top, and the gap of 2.7 eV is HSE06's by our DFT code.", "As the Fermi level rises through the gap, the defect's charge goes from +1 to 0. (+1/0) is shallow: no deeper state of its electron was found, and a hydrogen-like model with a calculated band mass of 0.18 free-electron masses binds it by roughly 0.031 eV. No negative state was found to be stable in the gap.", "Counting from the valence-band top, the study from r²SCAN's energies, in the same gap, has (+1/0) shallow, about 0.031 eV from the conduction-band bottom by a hydrogen-like model.", "At a charge of +1, it has 1 S at 2.28 Å and 3 Se at 2.38 Å, where Zn had 1 S at 2.33 Å and 3 Se at 2.42 Å.", "In HSE06 some of the charge is in a band at a charge of 0, so that state is left out.", "These further numbers aren't settled. A state at a charge of 0 isn't counted, since some of the charge is in a band. If it is counted, then by HSE06's own states, at +1 and 0, (+1/0) lies 0.66 eV inside the conduction band. The energy of so spread an electron depends on the cell. At its one k-point, the perfect crystal's lowest empty level lies 1.03 eV above the conduction-band bottom, and the electron gains up to 0.13 eV by exchange with itself.", "A shallow level's depth isn't the hybrid's own, since the model takes its mass and permittivity from the study in r²SCAN. HSE06 often makes so wide a gap too narrow, by a few tenths of an eV or, in the widest, by over 2 eV, so levels may lie further from one edge or both than is given, and one just inside the true gap may be missed.", "The remaining notes are on the crystal's structure and ground state.", "Another structure of this formula, one from the Materials Project in space group P-4m2, lies 6 meV per atom below the crystal."]}, "run_times": {"this_property": ["Our DFT code, r²SCAN single point (4 atoms, 144 k-points): 4 s on 4 vCPUs (AMD EPYC).", "Our DFT code, HSE06 single point (4 atoms, 144 k-points): 11 s on 16 vCPUs (AMD EPYC).", "Our DFT code, r²SCAN single point with band energies (4 atoms, 288 k-points, bands at 4 k-points): 7 s on 4 vCPUs (AMD EPYC).", "Our DFT code, r²SCAN DFPT Γ-point phonons, permittivity and Born charges with their ground state (4 atoms, 240 k-points, further k-points of its own for the field's response): 36 s on 4 vCPUs (AMD EPYC).", "pydefect, finite-size charge corrections, 11 runs: 2 to 3 s each on 4 vCPUs (AMD EPYC), summing to 32 s.", "Its runs, timed or not, include those on the perfect crystal, and the semilocal search for the defect's structures."]}}